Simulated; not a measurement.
{"formula": "BaBiNbO6", "space_group": "P-31c", "property": "lattice thermal conductivity", "of": {"temperature_K": 300}, "method": {"name": "harmonic phonons by finite displacements in r²SCAN", "program": "Our DFT code for the forces and phonopy 4.13 for the interpolation, with our own scripts for the force constants and sums", "known_error": "In our tests of r²SCAN, 11 of 136 crystals with a measured structure had an imaginary mode, and in 7 crystals whose lowest mode was at 20i to 73i cm⁻¹, VASP's lay within 9 cm⁻¹ of it."}, "notes": ["The vibrations are calculated without spin–orbit coupling, which can shift them with such heavy atoms.", "The remaining notes are on the crystal's structure and ground state.", "The gap in r²SCAN is typically 20 to 30% too narrow, by our tests."], "caution": "Some of these results are doubtful; see the notes after them.", "structure": {"cell": {"a": 5.521, "c": 11.337}, "sites": [["Ba", "2b", 0, 0, 0], ["Bi", "2c", "1/3", "2/3", 0.25], ["Nb", "2d", "2/3", "1/3", 0.25], ["O", "12i", 0.0138, 0.3982, 0.6489]], "relaxed_in": "r²SCAN", "starting_structure": "a calculated one from the Alexandria database"}, "values": {"conductivity_W_per_m_K": null}, "ground_state": {"method": "r²SCAN", "program": "our DFT code", "energy_above_hull_meV_per_atom": 62, "magnetic_order": "none"}, "notes_on_the_results": {"notes": ["No conductivity was calculated, since the Boltzmann equation needs every phonon to be real.", "There are imaginary modes at 1 of the 4 wavevectors that were calculated. The lowest calculated mode is 28i cm⁻¹ at M. It has 53% of its kinetic energy on Ba, 29% on Nb and 11% on O. Ba moves furthest. So the crystal would distort at 0 K, unless zero-point motion prevents it. Heat can make such a structure stable, which harmonic phonons can't show."]}, "run_times": {"this_property": ["Our DFT code, r²SCAN single point (18 atoms, 96 k-points): 9 s on 4 vCPUs (AMD EPYC).", "Our DFT code, r²SCAN single point, 47 runs: from 11 s (18 atoms, 96 k-points) to 39 s (36 atoms, 48 k-points) on 16 vCPUs (AMD EPYC), summing to 21 min.", "Our DFT code, r²SCAN DFPT permittivity and Born charges with their ground state (18 atoms, 75 k-points, further k-points of its own for the field's response): 21 s on 16 vCPUs (AMD EPYC).", "phonopy, phonon spectrum and thermal properties from given force constants (18 atoms): 13 s on 4 vCPUs (Intel Xeon).", "phonopy, phonon density of states from given force constants (18 atoms): 4 s on 4 vCPUs (Intel Xeon).", "Together these used 5.8 vCPU-hours."]}}